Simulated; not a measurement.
{"series": "on α-cristobalite SiO₂(101) with 4.9 single silanols per nm²: a precursor of Si binds at O–H and loses OMe as MeOH, helped by one H₂O from the gas, which passes the proton on", "what_changes": "the rest of the precursor", "about": "These values are gathered from the members' own records, and the series may have further members that aren't given here. A pair of members is compared in the methods that have both. The methods disagree on it if two put it in opposite orders, each by more than any stated margin, and it's otherwise too close to tell if one is within that margin. Signs are counted likewise. A percentage is null where the mean size is within the margin. Agreement between methods doesn't show that they're right.", "quantities": [{"quantity": "the largest rise on the whole way from the reactants to the products, any desorption included, in eV", "methods_and_checks": ["Plane-wave PAW DFT on slabs in VASP 6.6.1, with no zero-point terms. A learned potential proposed the structures, r²SCAN+rVV10 converged them, and any other method is a single point on those. This sort of step missed our check against measurements. Against 4 measured apparent activation energies, of silanes with silica's OH and of water with Al–CH₃, with zero-point terms added, r²SCAN+rVV10 was off by 0.27 eV on average (31% of their mean size), and too low in 2. On the same structures the error was 0.26 eV (30%) in HSE06-D3(BJ), 0.28 eV (33%) in rev-vdW-DF2, 0.48 eV (56%) in RPBE. Of 5 differences over 0.3 eV between those cases, r²SCAN+rVV10 had the right sign in 3, and was off by 0.45 eV (55%) on average. One reference was measured in supercritical CO₂, and one is our slope through two measured rates. No barrier of a metal precursor, or on a nitride, was checked. As a rough test of energies, one molecule's ligand exchanges in r²SCAN+rVV10 released this share of a whole cycle's measured heat, which includes the film's condensation: 72% for Al₂O₃. These checks, and any counts of repeated searches, are from calculations in our DFT code, another code. On our DFT code's structures for 81 cases, VASP's barriers and energies differed from that code's by a mean 0.016 eV in r²SCAN+rVV10 (1.4% of their mean size), by 0.009 eV or less in HSE06-D3(BJ) and RPBE (under 1%), and by 0.031 eV in rev-vdW-DF2 (3%). In the 38 quickest of 64 cases that were repeated whole, r²SCAN+rVV10's values differed by a median 0.013 eV (1%). But three of those searches ended with another path or site, and had values up to fourfold, or 1.5 eV, apart. RPBE has no dispersion term, so can put a state that dispersion binds, as it does a large adsorbed molecule, far too high. The methods' agreement is therefore also counted without it. A value “on a cluster” is a hybrid's on the slab, corrected to the named method on a cluster that is cut from it, and so isn't independent of that hybrid's."], "members": [{"member": "Si(OMe)₄", "note": "Its own record lists a doubt. One of its bonds parts where no saddle was located, so its value may be too low.", "r²SCAN+rVV10": 1.16, "HSE06-D3(BJ)": 1.29, "rev-vdW-DF2": 1.13, "RPBE": 1.47, "ωB97M-V on a cluster": 1.32}, {"member": "SiMe(OMe)₃", "r²SCAN+rVV10": 1.31, "CCSD(T) on a cluster": 1.47, "HSE06-D3(BJ)": 1.41, "rev-vdW-DF2": 1.23, "RPBE": 1.62, "ωB97M-V on a cluster": 1.4}], "agreement": {"margin": 0.03, "all methods but RPBE and ωB97M-V on a cluster and CCSD(T) on a cluster": {"on_each_member's_sign": {"agree": 2, "disagree": 0}, "on_each_pair's_order": {"agree": 1, "disagree": 0}}, "all methods": {"on_each_member's_sign": {"agree": 2, "disagree": 0}, "on_each_pair's_order": {"agree": 1, "disagree": 0}}, "HSE06-D3(BJ) against r²SCAN+rVV10": {"on_each_member's_sign": {"agree": 2, "disagree": 0}, "on_each_pair's_order": {"agree": 1, "disagree": 0}, "mean_difference": 0.115, "mean_absolute_difference_as_percent_of_the_mean_size": 9.3, "mean_absolute_difference_in_changes_between_members_as_percent_of_their_mean_size": 20.0}, "rev-vdW-DF2 against r²SCAN+rVV10": {"on_each_member's_sign": {"agree": 2, "disagree": 0}, "on_each_pair's_order": {"agree": 1, "disagree": 0}, "mean_difference": -0.055, "mean_absolute_difference_as_percent_of_the_mean_size": 4.5, "mean_absolute_difference_in_changes_between_members_as_percent_of_their_mean_size": 33.3}, "RPBE against r²SCAN+rVV10": {"on_each_member's_sign": {"agree": 2, "disagree": 0}, "on_each_pair's_order": {"agree": 1, "disagree": 0}, "mean_difference": 0.31, "mean_absolute_difference_as_percent_of_the_mean_size": 25.1, "mean_absolute_difference_in_changes_between_members_as_percent_of_their_mean_size": 0.0}, "ωB97M-V on a cluster against r²SCAN+rVV10": {"on_each_member's_sign": {"agree": 2, "disagree": 0}, "on_each_pair's_order": {"agree": 1, "disagree": 0}, "mean_difference": 0.125, "mean_absolute_difference_as_percent_of_the_mean_size": 10.1, "mean_absolute_difference_in_changes_between_members_as_percent_of_their_mean_size": 46.7}}}, {"quantity": "the adsorption energy, in eV", "methods_and_checks": ["Plane-wave PAW DFT on slabs in VASP 6.6.1, with no zero-point terms. A learned potential proposed the structures, r²SCAN+rVV10 converged them, and any other method is a single point on those. This sort of step missed our check against measurements. Against 4 measured apparent activation energies, of silanes with silica's OH and of water with Al–CH₃, with zero-point terms added, r²SCAN+rVV10 was off by 0.27 eV on average (31% of their mean size), and too low in 2. On the same structures the error was 0.26 eV (30%) in HSE06-D3(BJ), 0.28 eV (33%) in rev-vdW-DF2, 0.48 eV (56%) in RPBE. Of 5 differences over 0.3 eV between those cases, r²SCAN+rVV10 had the right sign in 3, and was off by 0.45 eV (55%) on average. One reference was measured in supercritical CO₂, and one is our slope through two measured rates. No barrier of a metal precursor, or on a nitride, was checked. As a rough test of energies, one molecule's ligand exchanges in r²SCAN+rVV10 released this share of a whole cycle's measured heat, which includes the film's condensation: 72% for Al₂O₃. These checks, and any counts of repeated searches, are from calculations in our DFT code, another code. On our DFT code's structures for 81 cases, VASP's barriers and energies differed from that code's by a mean 0.016 eV in r²SCAN+rVV10 (1.4% of their mean size), by 0.009 eV or less in HSE06-D3(BJ) and RPBE (under 1%), and by 0.031 eV in rev-vdW-DF2 (3%). In the 38 quickest of 64 cases that were repeated whole, r²SCAN+rVV10's values differed by a median 0.013 eV (1%). But three of those searches ended with another path or site, and had values up to fourfold, or 1.5 eV, apart. RPBE has no dispersion term, so can put a state that dispersion binds, as it does a large adsorbed molecule, far too high. The methods' agreement is therefore also counted without it. A value “on a cluster” is a hybrid's on the slab, corrected to the named method on a cluster that is cut from it, and so isn't independent of that hybrid's."], "members": [{"member": "Si(OMe)₄", "note": "Its own record lists a doubt.", "r²SCAN+rVV10": -1.92, "HSE06-D3(BJ)": -1.89, "rev-vdW-DF2": -1.75, "RPBE": -0.33, "ωB97M-V on a cluster": -1.86}, {"member": "SiMe(OMe)₃", "r²SCAN+rVV10": -1.86, "CCSD(T) on a cluster": -1.82, "HSE06-D3(BJ)": -1.84, "rev-vdW-DF2": -1.72, "RPBE": -0.3, "ωB97M-V on a cluster": -1.83}], "agreement": {"margin": 0.03, "all methods but RPBE and ωB97M-V on a cluster and CCSD(T) on a cluster": {"on_each_member's_sign": {"agree": 2, "disagree": 0}, "on_each_pair's_order": {"agree": 0, "disagree": 0, "too_close_to_tell": 1}}, "all methods": {"on_each_member's_sign": {"agree": 2, "disagree": 0}, "on_each_pair's_order": {"agree": 0, "disagree": 0, "too_close_to_tell": 1}}, "HSE06-D3(BJ) against r²SCAN+rVV10": {"on_each_member's_sign": {"agree": 2, "disagree": 0}, "on_each_pair's_order": {"agree": 1, "disagree": 0}, "mean_difference": 0.025, "mean_absolute_difference_as_percent_of_the_mean_size": 1.3, "mean_absolute_difference_in_changes_between_members_as_percent_of_their_mean_size": 16.7}, "rev-vdW-DF2 against r²SCAN+rVV10": {"on_each_member's_sign": {"agree": 2, "disagree": 0}, "on_each_pair's_order": {"agree": 0, "disagree": 0, "too_close_to_tell": 1}, "mean_difference": 0.155, "mean_absolute_difference_as_percent_of_the_mean_size": 8.2, "mean_absolute_difference_in_changes_between_members_as_percent_of_their_mean_size": 50.0}, "RPBE against r²SCAN+rVV10": {"on_each_member's_sign": {"agree": 2, "disagree": 0}, "on_each_pair's_order": {"agree": 0, "disagree": 0, "too_close_to_tell": 1}, "mean_difference": 1.57, "mean_absolute_difference_as_percent_of_the_mean_size": 83.3, "mean_absolute_difference_in_changes_between_members_as_percent_of_their_mean_size": 50.0}, "ωB97M-V on a cluster against r²SCAN+rVV10": {"on_each_member's_sign": {"agree": 2, "disagree": 0}, "on_each_pair's_order": {"agree": 0, "disagree": 0, "too_close_to_tell": 1}, "mean_difference": 0.045, "mean_absolute_difference_as_percent_of_the_mean_size": 2.4, "mean_absolute_difference_in_changes_between_members_as_percent_of_their_mean_size": 50.0}}}, {"quantity": "the reaction energy, in eV", "methods_and_checks": ["Plane-wave PAW DFT on slabs in VASP 6.6.1, with no zero-point terms. A learned potential proposed the structures, r²SCAN+rVV10 converged them, and any other method is a single point on those. This sort of step missed our check against measurements. Against 4 measured apparent activation energies, of silanes with silica's OH and of water with Al–CH₃, with zero-point terms added, r²SCAN+rVV10 was off by 0.27 eV on average (31% of their mean size), and too low in 2. On the same structures the error was 0.26 eV (30%) in HSE06-D3(BJ), 0.28 eV (33%) in rev-vdW-DF2, 0.48 eV (56%) in RPBE. Of 5 differences over 0.3 eV between those cases, r²SCAN+rVV10 had the right sign in 3, and was off by 0.45 eV (55%) on average. One reference was measured in supercritical CO₂, and one is our slope through two measured rates. No barrier of a metal precursor, or on a nitride, was checked. As a rough test of energies, one molecule's ligand exchanges in r²SCAN+rVV10 released this share of a whole cycle's measured heat, which includes the film's condensation: 72% for Al₂O₃. These checks, and any counts of repeated searches, are from calculations in our DFT code, another code. On our DFT code's structures for 81 cases, VASP's barriers and energies differed from that code's by a mean 0.016 eV in r²SCAN+rVV10 (1.4% of their mean size), by 0.009 eV or less in HSE06-D3(BJ) and RPBE (under 1%), and by 0.031 eV in rev-vdW-DF2 (3%). In the 38 quickest of 64 cases that were repeated whole, r²SCAN+rVV10's values differed by a median 0.013 eV (1%). But three of those searches ended with another path or site, and had values up to fourfold, or 1.5 eV, apart. RPBE has no dispersion term, so can put a state that dispersion binds, as it does a large adsorbed molecule, far too high. The methods' agreement is therefore also counted without it. A value “on a cluster” is a hybrid's on the slab, corrected to the named method on a cluster that is cut from it, and so isn't independent of that hybrid's."], "members": [{"member": "Si(OMe)₄", "note": "Its own record lists a doubt.", "r²SCAN+rVV10": -0.87, "HSE06-D3(BJ)": -0.98, "rev-vdW-DF2": -0.8, "RPBE": -0.21}, {"member": "SiMe(OMe)₃", "r²SCAN+rVV10": -0.83, "HSE06-D3(BJ)": -0.94, "rev-vdW-DF2": -0.78, "RPBE": -0.24}], "agreement": {"margin": 0.03, "all methods but RPBE": {"on_each_member's_sign": {"agree": 2, "disagree": 0}, "on_each_pair's_order": {"agree": 0, "disagree": 0, "too_close_to_tell": 1}}, "all methods": {"on_each_member's_sign": {"agree": 2, "disagree": 0}, "on_each_pair's_order": {"agree": 0, "disagree": 0, "too_close_to_tell": 1}}, "HSE06-D3(BJ) against r²SCAN+rVV10": {"on_each_member's_sign": {"agree": 2, "disagree": 0}, "on_each_pair's_order": {"agree": 1, "disagree": 0}, "mean_difference": -0.11, "mean_absolute_difference_as_percent_of_the_mean_size": 12.9, "mean_absolute_difference_in_changes_between_members_as_percent_of_their_mean_size": 0.0}, "rev-vdW-DF2 against r²SCAN+rVV10": {"on_each_member's_sign": {"agree": 2, "disagree": 0}, "on_each_pair's_order": {"agree": 0, "disagree": 0, "too_close_to_tell": 1}, "mean_difference": 0.06, "mean_absolute_difference_as_percent_of_the_mean_size": 7.1, "mean_absolute_difference_in_changes_between_members_as_percent_of_their_mean_size": 50.0}, "RPBE against r²SCAN+rVV10": {"on_each_member's_sign": {"agree": 2, "disagree": 0}, "on_each_pair's_order": {"agree": 0, "disagree": 0, "too_close_to_tell": 1}, "mean_difference": 0.625, "mean_absolute_difference_as_percent_of_the_mean_size": 73.5, "mean_absolute_difference_in_changes_between_members_as_percent_of_their_mean_size": 175.0}}}]}